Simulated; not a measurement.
{"formula": "YThPd2", "space_group": "Amm2", "property": "orbital make-up of the electronic states", "method": {"name": "r²SCAN, with Löwdin's projections of the states", "program": "our DFT code", "known_error": "In our tests on 61 crystals, our DFT code and VASP agreed within 0.05 eV on a centre and 1 point on a share nine times in ten, but another choice of orbitals often changes a share by 10 to 60% of itself, and typically moves a centre by 0.1 eV, or by 0.3 for an early metal's d and 0.7 for a metal's p."}, "notes": ["Our DFT code projects the states on free atoms' orbitals, made orthogonal by Löwdin's method, and our own script averages over energy, so counts and shares are approximate.", "A shell's centre is the mean energy of the middle 80% of its filled states, over all its element's atoms, and its marks are the means around their 10% and 90% points. Its count includes its share of the bonds, so a formally empty shell has one too.", "Energies are from the Fermi level, and states are counted down to −12 eV, or −17 for Y 4d and Th 6d. A shell may have gaps between its marks, so its centre is a mean and needn't be a level. Weight in a distant band can pull a mark far out, and the centre too.", "Densities of states are of both spins, and are converged to about 5%, except beside narrow peaks and in dips. Those at the Fermi level are averaged over about 0.1 eV, so beside a steep edge they take in its tail.", "The rest of the states lies in shells that aren't named, such as most elements' outer s, or in no orbital, as between the atoms. Most metals' empty p shells aren't projected on, so their neighbours' counts and shares take in part of that weight.", "The d shells of Y and Th are wide enough to take in part of the neighbours' states, so their weight in the filled states and at the Fermi level can be too high.", "The f shell of Th is empty in the free atom, so its count is mixed in from other states, and its weight in the filled states and at the Fermi level depends much on the projection.", "These states are calculated without spin–orbit coupling, which would split Th 5f and Th 6d."], "values": {"filled_shells": {"Y 4d": {"electrons_per_atom": 1.8, "centre_eV": -2.16, "lower_mark_eV": -4.4, "upper_mark_eV": -0.2}, "Th 6d": {"electrons_per_atom": 2.8, "centre_eV": -2.43, "lower_mark_eV": -4.6, "upper_mark_eV": -0.3}, "Th 5f": {"electrons_per_atom": 0.5, "centre_eV": -2.21, "lower_mark_eV": -4.4, "upper_mark_eV": -0.2}, "Pd 4d": {"electrons_per_atom": 9.2, "centre_eV": -3.74, "lower_mark_eV": -4.6, "upper_mark_eV": -2.8}}, "states_at_the_fermi_level_per_eV_per_atom": 0.88, "mean_states_per_eV_per_atom_in_ranges_from_the_fermi_level": {"−1.5 to 0 eV": 0.5, "−0.3 to 0 eV": 0.7, "0 to 0.3 eV": 0.78, "0 to 1.5 eV": 1.01}, "shares_at_the_fermi_level_percent": {"Th 6d": 33, "Y 4d": 28, "Th 5f": 11, "Pd 4d": 6, "the rest": 21}, "states_at_the_fermi_level_per_eV_per_atom_of_its_element": {"Y 4d": 0.99, "Th 6d": 1.18, "Th 5f": 0.39, "Pd 4d": 0.11}}, "structure": {"cell": {"a": 4.557, "b": 3.79, "c": 10.853}, "sites": [["Y", "2a", 0, 0, 0], ["Th", "2b", 0.5, 0, 0.2733], ["Pd", "2a", 0, 0, 0.7266], ["Pd", "2b", 0.5, 0, 0.5494]], "relaxed_in": "r²SCAN", "starting_structure": "a calculated one from the Alexandria database"}, "ground_state": {"method": "r²SCAN", "program": "our DFT code", "energy_above_hull_meV_per_atom": 0, "magnetic_order": "none"}, "notes_on_the_results": {"notes": ["Within 1.5 eV of the Fermi level the density of states, per eV and atom and averaged over about 0.1 eV, is highest (1.53) at +1.35 eV. Within 1.5 eV of the Fermi level it is lowest (0.067) at the lower end of that range."]}, "run_times": {"this_property": ["Our DFT code, r²SCAN single point with density of states (4 atoms, 800 k-points, 4,860-point k-mesh for the density of states): 39 s on 16 vCPUs (Intel Xeon)."]}}